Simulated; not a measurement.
{"formula": "FePd2Pt8", "space_group": "C2/m", "property": "magnetic ground state among collinear orders", "method": {"name": "r²SCAN", "program": "dft", "known_error": "On metals of V to Ni other than oxides and halides in our tests, it told rightly whether a magnet has a net moment or is an antiferromagnet in 82 of 96, made strong magnets' net moments 14% too large on average, and gave moments to 13 of 22 that have no magnetic order. Its competing phases and elements may have used any of our builds. Put on one zero, their energies agreed within 0.13 meV per atom in nine of ten, but about one magnetic run in fifty ended in another state."}, "notes": ["The moments are spins alone, and a site's is that within a sphere whose radius is about 0.4 of its atom's shortest bond.", "A label such as Pt1 counts that element's sites, in the structure's order.", "The values with spin–orbit coupling rest on a further run, with no atom moved and the spins started along c. All the others leave it out.", "The polarisation is averaged over about 0.1 eV.", "Moments that are too large can reverse the polarisation's sign, as they do in iron.", "r²SCAN puts the magnetic metals Cr, Fe and Co too low in energy beside many of their compounds, so one that has been made can seem unstable, most of all where that element is among its competing phases.", "In our tests r²SCAN made most magnetic metals' net moments too large, a few by over half. A weak moment can be several times too large, and even a large one may not be real."], "caution": "Some of these results are doubtful; see the notes after them.", "structure": {"cell": {"a": 14.136, "b": 3.896, "c": 6.216, "beta": 105.4}, "sites": [["Fe", "2a", 0, 0, 0], ["Pd", "4i", 0.2759, 0, 0.3677], ["Pt", "4i", 0.0895, 0, 0.439], ["Pt", "4i", 0.1797, 0, 0.911], ["Pt", "4i", 0.3679, 0, 0.8274], ["Pt", "4i", 0.4553, 0, 0.2717]], "relaxed_in": "r²SCAN", "starting_structure": "a calculated one from the Alexandria database"}, "values": {"magnetic_order": "ferromagnetic", "kind_of_order_is_decided_in_this_method": true, "net_moment_μB_per_formula_unit": 6.31, "magnetisation_T": 0.45, "site_moments_μB": {"Fe": 3.56, "Pd": 0.23, "Pt1": 0.3, "Pt2": 0.28, "Pt3": 0.34, "Pt4": 0.33}, "spin_polarisation_at_fermi_level_percent": 0, "with_spin_orbit": {"sizes_of_spin_moments_μB": {"Fe": 3.53, "Pd": 0.18, "Pt": 0.26}, "net_spin_moment_μB_per_formula_unit": 5.76}, "without_it_on_the_same_k_points": {"sizes_of_spin_moments_μB": {"Fe": 3.56, "Pd": 0.24, "Pt": 0.32}, "net_spin_moment_μB_per_formula_unit": 6.37}, "list_of_orders": [{"order": "parallel spins", "energy_meV_per_magnetic_atom": 0}, {"order": "spins opposed in none of the Fe–Fe pairs at 3.89 Å, half at 6.22 Å and 1/4 at 7.33 Å", "energy_meV_per_magnetic_atom": 26}, {"order": "spins opposed in none of the Fe–Fe pairs at 3.89 Å, all at 6.22 Å and half at 7.33 Å", "energy_meV_per_magnetic_atom": 33}, {"order": "spins opposed in none of the Fe–Fe pairs at 3.89 Å, none at 6.22 Å and half at 7.33 Å", "energy_meV_per_magnetic_atom": 34}, {"order": "spins opposed in all of the Fe–Fe pairs at 3.89 Å, none at 6.22 Å and 3/4 at 7.33 Å", "energy_meV_per_magnetic_atom": 86}]}, "ground_state": {"method": "r²SCAN", "program": "dft", "energy_above_hull_meV_per_atom": 6}, "notes_on_the_results": {"notes": ["By their coarse meshes of k-points, the list's energies can be several meV off.", "This is the lowest state found from nine collinear starts. The list's distances and energies, per Fe, are from rougher runs with fewer k-points, on the structure relaxed from parallel spins. With the two compared states relaxed and with the full k-points, the best other state of short period (spins opposed in none of the pairs at 3.89 Å, all at 6.22 Å and half at 7.33 Å) lies 35 meV per Fe higher. An order that turns over less often, as with two layers up and two down, or unevenly, as with one spin in four, lies closer to parallel spins, at +26 meV per Fe in the rougher runs, but isn't counted as the best other state. The list leaves out further states, from +42 up."]}}